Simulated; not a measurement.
{"formula": "ZnMnAl4Se8", "space_group": "P-4", "property": "piezoelectric response", "method": {"name": "r²SCAN+rVV10, from the Berry phases and stresses of strained cells, the Born charges and the vibrations at Γ, at 0 K, with those charges from Berry phases, and with the electronic permittivity in HSE06, in its magnetic order and averaged over that order's domains", "program": "dft", "known_error": "In our tests of r²SCAN on three crystals like wurtzite, d₃₃ was 2 to 20% from the measured one, and a soft crystal's coefficients, or those whose electrons' and atoms' parts largely cancel, can be much further off; none of those tests was on a magnet."}, "notes": ["Perturbation theory here doesn't take r²SCAN with spin, so the electronic permittivity, on which k² and g rest in part, is HSE06's. In our tests HSE06's electronic permittivity was 5% below the measured one in MnO, and 7 to 25% below PBEsol+U's in four oxides.", "The coefficients are the independent ones of one structural domain, in Voigt's notation, with x along a and y in the plane of a and b. e is for a held strain, and d for a free crystal. Both change sign in the inverted crystal.", "The remaining notes are on the crystal's structure and ground state.", "Without a U, the gap in r²SCAN+rVV10 of a compound with moments on an open d shell can be several times too narrow.", "r²SCAN+rVV10 can choose the wrong magnetic order, or give one to a crystal that really has none."], "caution": "Some of these results are doubtful; see the notes after them.", "values": {"largest_longitudinal_e_C_per_m2": 0.14, "largest_longitudinal_d_pC_per_N": 2.0, "largest_shear_d_pC_per_N": 4.5, "size_of_hydrostatic_d_pC_per_N": 0.0, "largest_longitudinal_g_mV_m_per_N": 28.5, "largest_thickness_coupling_k2_percent": 0.3, "largest_shear_thickness_coupling_k2_percent": 0.6, "largest_clamped_film_e31f_C_per_m2": 0.14, "largest_harvesting_figure_GPa": 0.26, "e_C_per_m2": {"e14": 0.11, "e15": 0.0, "e31": -0.01, "e36": 0.14}, "d_pC_per_N": {"d14": 3.1, "d15": -0.1, "d31": -0.6, "d36": 4.3}, "elastic_constants_GPa": {"C11": 63.4, "C12": 30.4, "C13": 36.8, "C33": 67.0, "C44": 36.1, "C66": 32.3, "C16": 1.4}}, "structure": {"cell": {"a": 5.595, "c": 10.819}, "sites": [["Zn", "1a", 0, 0, 0], ["Mn", "1d", 0.5, 0.5, 0.5], ["Al", "1b", 0, 0, 0.5], ["Al", "1c", 0.5, 0.5, 0], ["Al", "2g", 0, 0.5, 0.2479], ["Se", "4h", 0.2334, 0.2468, 0.6348], ["Se", "4h", 0.2481, 0.7372, 0.8689]], "relaxed_in": "r²SCAN+rVV10", "starting_structure": "a calculated one, made by putting other elements into a structure from the Materials Project or the Crystallography Open Database and relaxing it with the learned potential PET-OMat"}, "ground_state": {"method": "r²SCAN+rVV10", "program": "dft", "energy_above_hull_meV_per_atom": 1, "magnetic_order": "antiferromagnetic"}, "notes_on_the_results": {"notes": ["The longitudinal e is largest in size along (x, y, z) = (0.58, 0.58, 0.58), at +0.14 C/m². Of that, −0.60 comes from the electrons with the atoms held, and +0.74 from the atoms' shifts.", "A plate's most nearly longitudinal thickness vibration has a coupling k² of up to 0.3%, with the plate's normal along (x, y, z) = (0.56, 0.61, 0.56). Along it, the static permittivity with the cell held is 8.0, and the stiffness against stretching is 91 GPa. A shear thickness vibration's k² is up to 0.6%, with the normal along (x, y, z) = (−0.03, 0.72, 0.70). Its motion is along (x, y, z) = (1.00, 0.02, 0.05), with an e of 0.12 C/m² in size and a stiffness at zero field of 33.9 GPa. The static permittivity along that normal is 8.0.", "In a film that its substrate holds in the plane, the transverse coefficient e₃₁,f, which is the charge on its faces for a stretch in the plane, is up to 0.14 C/m² in size, with the film's normal along c. With that normal, e₃₁,f is −0.14 C/m² for a stretch along (x, y, z) = (0.74, −0.67, 0.00), against +0.14 for one across that. Of the −0.14, +0.53 comes from the electrons with the atoms held, and −0.67 from the atoms' shifts, to which the vibration at 322 cm⁻¹ (75% Al and 25% Se, by kinetic energy) gives −0.52. The harvesting figure e₃₁,f²/ε is up to 0.26 GPa, with the normal along c, where the film's relative permittivity is 8.1.", "In size, the largest longitudinal d is 2.0 pC/N, along (x, y, z) = (0.54, 0.61, 0.58). The largest voltage coefficient g of a plate with electrodes on its faces, which is d over the free crystal's permittivity, both along its normal, is 28.5 mV m/N, along (x, y, z) = (0.54, 0.62, 0.57). The largest shear coefficient of any cut is 4.5 pC/N in size, with the field along c, and the shear in the plane normal to the field. The crystal isn't polar, so an equal pressure on all sides gives no polarisation.", "The electrons' and the atoms' parts largely cancel, so e and the figures that follow from it are rough.", "For comparison, the crystal was relaxed again and calculated wholly in PBEsol, with a U of 3.9 eV on Mn, without dispersion forces. Its volume there is 0.4% smaller. Its gap on the k-mesh is then 2.27 eV. That gives a largest longitudinal e of 0.14 C/m² and d of 2.2 pC/N. That relaxation, and any run in PBEsol with phonons or Berry phases, count in this record's times, but not in its values."]}, "run_times": {"this_property": ["r²SCAN+rVV10 finite-difference Γ-point phonons with their ground state (28 atoms, 24 k-points, spin-polarised): 14 min on 16 vCPUs (AMD EPYC).", "r²SCAN+rVV10 single point with Berry-phase polarisation, 52 runs (28 atoms, spin-polarised): from 37 s (45 k-points) to 3.1 min (54 k-points) on 16 vCPUs, summing to 82 min.", "HSE06 single point (28 atoms, 12 k-points, spin-polarised): 74 s on 16 vCPUs (Intel Xeon).", "HSE06 DFPT permittivity and Born charges with their ground state (28 atoms, 12 k-points, further k-points of its own for the field's response, spin-polarised): 55 min on 32 vCPUs (Intel Xeon).", "PBEsol+U single point (28 atoms, 16 k-points, spin-polarised): 31 s on 4 vCPUs (AMD EPYC).", "PBEsol+U single point (28 atoms, 64 k-points, spin-polarised): 43 s on 16 vCPUs (AMD EPYC).", "PBEsol+U relaxation (28 atoms, 16 k-points, spin-polarised, 5 steps): 21 s on 16 vCPUs (AMD EPYC).", "PBEsol+U single point with band energies, 4 runs (28 atoms, 64 k-points, spin-polarised): from 35 s (bands at 7 k-points) to 78 s (bands at 50 k-points) on 16 vCPUs (AMD EPYC), summing to 4.0 min.", "PBEsol+U DFPT Γ-point phonons, permittivity and Born charges with their ground state (28 atoms, 24 k-points, further k-points of its own for the field's response, spin-polarised): 13 min on 16 vCPUs (Intel Xeon).", "PBEsol+U single point with Berry-phase polarisation, 9 runs (28 atoms, 45 k-points, spin-polarised): 20 to 72 s each on 16 vCPUs (Intel Xeon), summing to 7.1 min.", "Together these used 62 vCPU-hours."]}}